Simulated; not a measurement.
{"formula": "RbOs2O6", "space_group": "Fd-3m", "property": "relaxed structure and ground state", "method": {"name": "vdW-DF2", "program": "VASP 6.6.1", "in_general": "The crystal is relaxed with density functional theory in VASP, a plane-wave PAW code, using vdW-DF2, a nonlocal van der Waals functional, with spin. DFT starts from a learned potential's guess (PET-MAD or PET-OMat) where that lies near the starting structure, and from the starting structure too where the guess goes far. A few collinear magnetic orders are tried wherever a moment survives, and the relaxation keeps the starting symmetry unless such an order lowers it. All this is at 0 K, for perfectly ordered crystals, without zero-point energy, spin–orbit coupling or a Hubbard U. VASP gives the energies, forces and stresses, and our own optimiser moves the atoms and the cell, with the stress corrected for the finite cutoff."}, "values": {"volume_Å3_per_atom": 15.46, "density_g_per_cm3": 6.71, "formation_energy_eV_per_atom": -1.522, "band_gap_eV": 0.0, "magnetic_order": "none"}, "structure": {"origin_choice": 2, "cell": {"a": 10.363}, "sites": [["Rb", "8a", 0.125, 0.125, 0.125], ["Os", "16d", 0.5, 0.5, 0.5], ["O", "48f", 0.4341, 0.125, 0.125]], "relaxed_in": "vdW-DF2", "starting_structure": "a measured one from the Crystallography Open Database", "before_relaxation": {"space_group": "Fd-3m", "origin_choice": 2, "cell": {"a": 10.114}, "sites": [["Rb", "8a", 0.125, 0.125, 0.125], ["Os", "16d", 0.5, 0.5, 0.5], ["O", "48f", 0.4332, 0.125, 0.125]]}}, "measured": ["Measured at 300 K: a = 10.114 Å (Galati et al., Journal of Materials Chemistry, 2006; COD 7202515). The relaxed volume is 7.6% larger. In the measured cell, the relaxed fractional coordinates put every atom within 0.01 Å of its measured place."], "notes_on_the_results": {"notes": ["Relaxed RbOs₂O₆: space group Fd-3m, 18 atoms in the primitive cell, 15.46 Å³ per atom, 6.71 g/cm³", "Neighbours: Rb has 18 O (6 at 3.20 and 12 at 3.71 Å). Os has 6 O at 1.96 Å [OsO₆ octahedron]. O has 2 Os at 1.96 Å (139° apart) and 3 Rb (1 at 3.20 and 2 at 3.71 Å). The shortest Os–Os distance is 3.66 Å.", "Formation energy: −1.522 eV per atom, from bcc Rb (space group Im-3m), hcp Os (space group P6_3/mmc) and O₂ molecules.", "Magnetism: no moments. No lower state came from starting with parallel or opposed spins.", "Band gap (vdW-DF2): none, so it is a metal. The density of states at the Fermi level, averaged over about 0.1 eV, is 0.35 per eV per atom."]}, "run_times": {"this_calculation": ["VASP, vdW-DF2 single point, 7 runs: from 45 s (18 atoms, 16 k-points, spin-polarised, light settings) to 5.8 min (36 atoms, 32 k-points, spin-polarised, light settings) on 32 vCPUs, summing to 17 min.", "The learned potential PET-OMat, finite-difference Hessian to precondition DFT's relaxation (18 atoms): 10 s on 4 vCPUs (AMD EPYC).", "VASP, vdW-DF2 relaxation (18 atoms, 4×4×4 k-mesh, 3 steps): 3.6 min on 32 vCPUs (AMD EPYC).", "VASP, vdW-DF2 single point with band energies (18 atoms, 6×6×6 k-mesh, bands at 32 k-points): 3.0 min on 32 vCPUs (AMD EPYC).", "Together these used 13 vCPU-hours."]}}